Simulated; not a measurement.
{"formula": "CaP2O6", "space_group": "P2_1/c", "property": "surface energy and band edges", "of": {"face": "(0 1 2)", "termination": "Ca (out of CaO2), with O (out of 3 O) at 0.24 Å, Ca at 0.41 Å, 2 O (out of 3 O) at 0.83 Å, 2 O (out of CaO2) at 1.03 Å and P at 1.17 Å beneath it as cut"}, "method": {"name": "r²SCAN on a slab", "program": "dft"}, "notes": ["The cut isn't flat, but goes round some atoms.", "The cut breaks 16.2 Ca–O (2.36 to 2.70 Å) bonds per nm², for the two new faces together.", "The slab is bare and stoichiometric. A learned potential (PET-OMat) chose its cut and starting positions, from which r²SCAN relaxed it.", "The remaining notes are on the crystal's structure and ground state.", "The gap in r²SCAN is typically 20 to 30% too narrow, by our tests."], "caution": "Some of these results are doubtful; see the notes after them.", "values": {"surface_energy_J_per_m2": null, "ionisation_energy_eV": null, "electron_affinity_eV": null}, "structure": {"cell": {"a": 7.002, "b": 7.732, "c": 16.988, "beta": 90.39}, "sites": [["Ca", "4e", 0.0174, 0.1348, 0.3282], ["Ca", "4e", 0.4759, 0.6132, 0.1035], ["P", "4e", 0.1403, 0.1996, 0.537], ["P", "4e", 0.2187, 0.0085, 0.145], ["P", "4e", 0.2673, 0.7138, 0.9115], ["P", "4e", 0.3717, 0.5004, 0.3051], ["O", "4e", 0.0579, 0.0658, 0.1952], ["O", "4e", 0.0819, 0.7417, 0.9626], ["O", "4e", 0.1797, 0.0548, 0.5931], ["O", "4e", 0.1948, 0.1782, 0.4531], ["O", "4e", 0.2231, 0.676, 0.6187], ["O", "4e", 0.2334, 0.1234, 0.0669], ["O", "4e", 0.24, 0.5928, 0.8436], ["O", "4e", 0.2977, 0.5926, 0.3835], ["O", "4e", 0.2994, 0.5802, 0.2312], ["O", "4e", 0.3427, 0.1886, 0.8182], ["O", "4e", 0.4084, 0.0543, 0.1916], ["O", "4e", 0.4254, 0.661, 0.9662]], "relaxed_in": "r²SCAN", "starting_structure": "a measured one from the Crystallography Open Database", "slab": {"atoms": 144, "thickness_A": 11.4, "surface_cell": {"a": 7.0, "b": 22.97, "gamma": 89.7}}}, "ground_state": {"method": "r²SCAN", "program": "dft", "energy_above_hull_meV_per_atom": 0, "magnetic_order": "none"}, "notes_on_the_results": {"notes": ["More than 3.5 Å below the face, neighbouring atoms move 0.7 Å against each other as the slab relaxes, so it may no longer be a piece of this crystal. So its figures are unreliable, and none is given as a value."], "on_the_method": {"known_error": "None applies, since it gives no value."}}, "run_times": {"this_property": ["The learned potential PET-OMat, first guess at the structure, which DFT may not use (72 atoms): 13 s on 4 vCPUs (Intel Xeon).", "The learned potential PET-OMat, screening and relaxations of candidate slabs, 6 runs: from 10 s (at most 128 atoms) to 32 min (at most 200 atoms, 9 faces) on 16 vCPUs, summing to 51 min.", "r²SCAN relaxation in a fixed cell (72 atoms, 9 k-points, cell with vacuum, 7 steps): 5 s on one H100 GPU.", "r²SCAN relaxation in a fixed cell, 4 runs (cell with vacuum): from 96 s (144 atoms, 9 k-points, 8 steps) to 3.0 min (144 atoms, 3 k-points, 6 steps) on 16 vCPUs, summing to 9.1 min.", "r²SCAN single point, 3 runs (72 atoms): from 32 s (18 k-points) to 71 s (9 k-points, cell with vacuum) on 4 vCPUs (Intel Xeon 6975P-C), summing to 2.4 min.", "r²SCAN single point, 7 runs: from 12 s (72 atoms, 4 k-points, cell with vacuum) to 6.3 min (216 atoms, 6 k-points, cell with vacuum) on 16 vCPUs, summing to 9.8 min.", "r²SCAN single point with band energies, 4 runs: from 10 s (72 atoms, 9 k-points, bands at 1 k-point) to 7.0 min (216 atoms, 6 k-points, bands at 11 k-points, cell with vacuum) on 16 vCPUs, summing to 14 min.", "HSE06 single point with band energies (72 atoms, 9 k-points, bands at 2 k-points): 1.8 min on 32 vCPUs (Intel Xeon).", "HSE06 single point, 2 runs (cell with vacuum): 65 s (72 atoms, 4 k-points) and 3.1 min (144 atoms, 2 k-points) on 16 vCPUs (AMD EPYC).", "Together these used 25 vCPU-hours and 5 s of an H100.", "These runs were for 3 cuts of its faces together."]}}